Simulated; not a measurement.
{"formula": "LiGeSbSe3", "space_group": "P3m1", "property": "spin–orbit splittings at the band edges", "method": {"name": "r²SCAN with spin–orbit coupling", "program": "dft", "known_error": "In our tests on 11 semiconductors with no atom heavier than tellurium, r²SCAN's split-off energies were typically 5% under the measured ones (in Carrier and Wei, arXiv:cond-mat/0403409), while its gaps are usually too narrow, and its spin splittings have had only one test against measurement (Sakano et al., arXiv:1205.3005)."}, "notes": ["The bands, and so the gap, were made self-consistent with spin–orbit coupling, with no atom moved.", "Coordinates of k are in the reciprocal axes of the conventional cell.", "The remaining notes are on the crystal's structure and ground state.", "With spin–orbit coupling a gap in r²SCAN is usually too narrow, so it needn't be nearer the real one than the gap without."], "caution": "The crystal's structure or ground state is in some doubt; see the notes after the results.", "structure": {"cell": {"a": 4.007, "c": 10.026}, "sites": [["Li", "1a", 0, 0, 0], ["Ge", "1b", "1/3", "2/3", 0.3118], ["Sb", "1c", "2/3", "1/3", 0.6759], ["Se", "1a", 0, 0, 0.5093], ["Se", "1b", "1/3", "2/3", 0.8499], ["Se", "1c", "2/3", "1/3", 0.1741]], "relaxed_in": "r²SCAN", "starting_structure": "a calculated one, made by putting other elements into a structure from the Materials Project or the Crystallography Open Database and relaxing it with the learned potential PET-OMat"}, "values": {"r²SCAN_gap_without_the_coupling_eV": 0.87, "r²SCAN_gap_with_the_coupling_eV": 0.73, "valence_top_at": "near k = (0.03, 0.03, 0)", "conduction_bottom_at": "near k = (0.01, 0.01, 0)", "valence_spin_splitting_meV": 75, "conduction_spin_splitting_meV": 48, "conduction_spin_splitting_coefficient_α_eV_Å": 0.88}, "ground_state": {"method": "r²SCAN", "program": "dft", "energy_above_hull_meV_per_atom": 64, "magnetic_order": "none"}, "notes_on_the_results": {"notes": ["Without the coupling, neither edge is a threefold level that lies clear of the other bands, so no split-off energy is given.", "Spins at the valence edge: the band's two branches lie 75 meV apart. The edge lies 0.098 Å⁻¹ from Γ, where time reversal makes them meet, and 67 meV higher than the band there. The mean of the two branches is higher at the edge too, and without the coupling the edge already lies 0.09 Å⁻¹ from Γ. So it has been moved by something besides the splitting, and no linear coefficient describes it. Close to Γ the band's branches part by 2αk, with α of 0.55 eV Å across [0 0 1] and next to nothing along it, which doesn't count as the edge's.", "Spins at the conduction edge: the band's two branches lie 48 meV apart. The edge lies 0.027 Å⁻¹ from Γ, where time reversal makes them meet, and 8.7 meV lower than the band there. Near Γ they part by 2αk, with a linear coefficient α of 0.88 eV Å across [0 0 1] and next to nothing along it. The spins circle round the point at right angles to k, in Rashba's pattern. Their component along any one axis makes up at most 50% of their squared length, with each direction of k weighted by its splitting squared. Rashba's pattern makes up 100% of the spins' squared length, with the same weights.", "The remaining notes are on the crystal's structure and ground state.", "Without spin–orbit coupling, a narrow gap in r²SCAN of a compound of Sb, Te, Hg or Tl can be too wide as well as too narrow."]}, "run_times": {"this_property": ["r²SCAN+SOC single point with band energies (6 atoms, 144 k-points, with a search for the band edges over many further k-points): 23 s on 16 vCPUs (Intel Xeon)."]}}